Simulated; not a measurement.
{"formula": "Mg4Au5Al", "space_group": "P4/mmm", "property": "relaxed structure and formation energy", "method": {"name": "r²SCAN", "program": "dft", "known_error": "On alloys and other crystals with few anions or none in our tests, it missed measured formation enthalpies by 0.05 eV per atom and volumes by 1.5% on average. Its competing phases and elements may have used any of our builds. Put on one zero, their energies agreed within 0.13 meV per atom in nine of ten, but about one magnetic run in fifty ended in another state."}, "notes": ["A learned potential took the relaxation's first steps, and DFT finished it. No distortion of lower symmetry was looked for, except any that an order of spins or orbitals brings, so the crystal may be unstable against one.", "The values with spin–orbit coupling rest on a further run, with no atom moved. All the others leave it out.", "The hull is built from a list of measured and predicted phases of these elements, in the same method. Most of those were relaxed by a learned potential and then loosely by DFT, which in a few left the potential's cell as it was.", "In our tests the cohesive energies of 22 transition metals missed by 0.4 eV per atom on average, and a compound carries its elements' errors in proportion.", "The states at the Fermi level are averaged over about 0.1 eV.", "A label such as Mg1 counts that element's sites, in the structure's order.", "The formation energy is relative to hcp Mg, fcc Au and fcc Al.", "Our list of phases has no other structure of this formula, so none was compared."], "values": {"formation_energy_eV_per_atom": -0.554, "energy_above_hull_meV_per_atom": 25, "cohesive_energy_eV_per_atom": 3.31, "band_gap_eV": 0.0, "states_at_fermi_level_per_eV_per_atom": 0.25, "unenhanced_sommerfeld_coefficient_mJ_per_K2_per_mol_of_atoms": 0.59, "density_g_per_cm3": 10.71, "volume_Å3_per_atom": 17.2, "magnetic_order": "none", "formation_energy_with_spin_orbit_eV_per_atom": -0.564, "band_gap_with_spin_orbit_eV": 0.0, "states_at_fermi_level_with_spin_orbit_per_eV_per_atom": 0.25, "dimensions_of_bonding": 3, "is_polar": false, "nearest_neighbours_Å": {"Au–Al": 2.73, "Mg–Au": 2.83}, "neighbours": {"Mg1": "8 Au at 2.83 Å and 4 Mg at 3.23 Å", "Mg2": "8 Au (4 at 2.83 and 4 at 2.87 Å), 4 Mg at 3.23 Å and 1 Al at 3.25 Å", "Au1": "8 Mg at 2.83 Å and 4 Au at 3.23 Å", "Au2": "8 Mg at 2.83 Å and 4 Au at 3.23 Å", "Au3": "4 Al at 2.73 Å, 4 Mg at 2.87 Å and 5 Au (1 at 3.01 and 4 at 3.23 Å)", "Al": "8 Au at 2.73 Å, 4 Al at 3.23 Å and 2 Mg at 3.25 Å"}, "lowest_mixture_of_other_formulas": [{"formula": "MgAu", "space_group": "Pm-3m", "share_of_atoms": 0.6, "formation_energy_eV_per_atom": -0.61, "structure_is_from": "the Materials Project"}, {"formula": "MgAu2Al", "space_group": "P6_3/mmc", "share_of_atoms": 0.4, "formation_energy_eV_per_atom": -0.532, "structure_is_by_analogy": true}], "energy_above_that_mixture_meV_per_atom": 25}, "structure": {"cell": {"a": 3.227, "c": 16.519}, "sites": [["Mg", "2g", 0, 0, 0.1012], ["Mg", "2g", 0, 0, 0.3035], ["Au", "1c", 0.5, 0.5, 0], ["Au", "2h", 0.5, 0.5, 0.2024], ["Au", "2h", 0.5, 0.5, 0.4088], ["Al", "1b", 0, 0, 0.5]], "relaxed_in": "r²SCAN", "before_relaxation": {"source": "a calculated one from the Alexandria database", "space_group": "P4/mmm", "cell": {"a": 3.257, "c": 16.683}, "sites": [["Mg", "2g", 0, 0, 0.1005], ["Mg", "2g", 0, 0, 0.3013], ["Au", "1c", 0.5, 0.5, 0], ["Au", "2h", 0.5, 0.5, 0.2013], ["Au", "2h", 0.5, 0.5, 0.408], ["Al", "1b", 0, 0, 0.5]]}}, "notes_on_the_results": {"notes": ["The relaxed crystal is itself among the listed phases, one from Alexandria.", "No lower state came from starting with parallel spins."]}, "run_times": {"relaxation_and_ground_state": ["The learned potential PET-MAD, first guess at the structure, which DFT may not use (10 atoms): 11 s on 4 vCPUs (AMD EPYC).", "r²SCAN single point, 5 runs (10 atoms): from 10 s (50 k-points, spin-polarised) to 18 s (484 k-points) on 4 vCPUs (AMD EPYC), summing to 71 s.", "r²SCAN relaxation, 2 runs (10 atoms): 10 s (256 k-points, 7 steps) and 10 s (484 k-points, 4 steps) on 16 vCPUs (AMD EPYC).", "r²SCAN single point with band energies (10 atoms, 288 k-points, bands at 145 k-points): 11 s on 16 vCPUs (AMD EPYC).", "r²SCAN single point with density of states (10 atoms, 100 k-points, 800-point k-mesh for the density of states): 18 s on 4 vCPUs (AMD EPYC).", "r²SCAN+SOC single point with density of states (10 atoms, 100 k-points, 800-point k-mesh for the density of states): 21 s on 16 vCPUs (AMD EPYC).", "Together these used 21 vCPU-minutes."]}}